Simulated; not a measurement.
{"formula": "Y2HfRh5B2", "space_group": "P4/mbm", "property": "electric field gradients and quadrupole couplings", "method": {"name": "r²SCAN", "program": "dft", "known_error": "In our tests on 74 crystals, 83 quadrupole couplings of various elements lay typically 10% from the measured ones, and within 25% four times in five, though small ones can be far off."}, "notes": ["The gradients are for atoms at rest. Vzz is the tensor's principal value of largest size. A coupling is the size of eQVzz/h, for the isotope's tabulated quadrupole moment Q (Stone, IAEA, INDC(NDS)-0833, 2021). A site's number counts its element's sites in the structure's order.", "Spin–orbit coupling is left out, which can move the gradients at and beside Hf. In our tests it moved some heavy elements' by next to nothing, and Bi's in Bi₂Se₃ by over half."], "caution": "Some of these results are doubtful; see the notes after them.", "values": {"sites": {"Y": {"Vzz_1e21_V_per_m2": 7.46, "asymmetry": 0.2}, "Hf": {"Vzz_1e21_V_per_m2": 1.33, "asymmetry": 0.0, "isotope": "177Hf", "quadrupole_coupling_size_MHz": 108, "highest_NQR_line_MHz": 23.2}, "Rh1": {"Vzz_1e21_V_per_m2": -8.39, "asymmetry": 0.3}, "Rh2": {"Vzz_1e21_V_per_m2": 3.24, "asymmetry": 0.93}, "B": {"Vzz_1e21_V_per_m2": -0.27, "asymmetry": 0.25, "Vzz_axis": "along c", "isotope": "11B", "quadrupole_coupling_size_MHz": 0.266, "highest_NQR_line_MHz": 0.135}}}, "structure": {"cell": {"a": 9.625, "c": 3.224}, "sites": [["Y", "4g", 0.175, 0.675, 0], ["Hf", "2a", 0, 0, 0], ["Rh", "2c", 0, 0.5, 0.5], ["Rh", "8j", 0.0706, 0.2248, 0.5], ["B", "4g", 0.3805, 0.8805, 0]], "relaxed_in": "r²SCAN", "starting_structure": "a calculated one from the Alexandria database"}, "ground_state": {"method": "r²SCAN", "program": "dft", "energy_above_hull_meV_per_atom": 6, "magnetic_order": "none"}, "notes_on_the_results": {"notes": ["By Löwdin's projections, B's p orbital along the axis of Vzz holds 0.86 electrons, and the two across it 0.85 each on average. These counts move charge from anions to cations, so they compare only between sites with like neighbours, and to about 0.03 electron. In our tests an imbalance of under 0.2 electron followed the gradient poorly.", "At Y, Hf, Rh1 and Rh2, a coarser mesh of k-points may change the gradient by up to a quarter, or by 0.04 × 10²¹ V/m² where it is small.", "Where the asymmetry is near 1, Vzz's sign and axis say little."]}, "run_times": {"this_property": ["r²SCAN single point with electric field gradients, 2 runs (20 atoms): 20 s (288 k-points) and 28 s (640 k-points) on 16 vCPUs (Intel Xeon).", "r²SCAN single point (20 atoms, 288 k-points): 20 s on 16 vCPUs (Intel Xeon).", "Together these used 18 vCPU-minutes."]}}